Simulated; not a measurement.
{"formula": "CuAu5Ga4", "space_group": "C2/m", "property": "relaxed structure and formation energy", "method": {"name": "r²SCAN", "program": "dft", "known_error": "On alloys and other crystals with few anions or none in our tests, it missed measured formation enthalpies by 0.05 eV per atom and volumes by 1.5% on average. Its competing phases and elements may have used any of our builds. Put on one zero, their energies agreed within 0.13 meV per atom in nine of ten, but about one magnetic run in fifty ended in another state."}, "notes": ["The values with spin–orbit coupling rest on a further run, with no atom moved. All the others leave it out.", "The hull is built from a list of measured and predicted phases of these elements, in the same method. Most of those were relaxed by a learned potential and then loosely by DFT, which in a few left the potential's cell as it was.", "In our tests the cohesive energies of 22 transition metals missed by 0.4 eV per atom on average, and a compound carries its elements' errors in proportion.", "The states at the Fermi level are averaged over about 0.1 eV.", "A label such as Au1 counts that element's sites, in the structure's order.", "The formation energy is relative to fcc Cu, fcc Au and α-Ga.", "Our list of phases has no other structure of this formula, so none was compared."], "values": {"formation_energy_eV_per_atom": -0.136, "energy_above_hull_meV_per_atom": 50, "cohesive_energy_eV_per_atom": 3.37, "band_gap_eV": 0.0, "states_at_fermi_level_per_eV_per_atom": 0.31, "unenhanced_sommerfeld_coefficient_mJ_per_K2_per_mol_of_atoms": 0.72, "density_g_per_cm3": 12.44, "volume_Å3_per_atom": 17.71, "magnetic_order": "none", "formation_energy_with_spin_orbit_eV_per_atom": -0.143, "band_gap_with_spin_orbit_eV": 0.0, "states_at_fermi_level_with_spin_orbit_per_eV_per_atom": 0.32, "dimensions_of_bonding": 3, "is_polar": false, "nearest_neighbours_Å": {"Cu–Ga": 2.47, "Au–Ga": 2.57}, "neighbours": {"Cu": "6 Ga (2 at 2.47 and 4 at 2.50 Å) and 2 Au at 2.75 Å", "Au1": "6 Ga (2 at 2.68 and 4 at 2.71 Å) and 2 Cu at 2.75 Å", "Au2": "3 Ga (2 at 2.66 and 1 at 2.68 Å) and 6 Au at 2.78 to 2.93 Å", "Au3": "3 Ga (1 at 2.57 and 2 at 2.61 Å) and 4 Au (1 at 2.78, 1 at 2.79 and 2 at 2.93 Å)", "Ga1": "1 Cu at 2.47 Å, 5 Au (2 at 2.61, 2 at 2.66 and 1 at 2.68 Å) and 2 Ga at 3.07 Å", "Ga2": "2 Cu at 2.50 Å, 4 Au (1 at 2.57, 1 at 2.68 and 2 at 2.71 Å) and 2 Ga at 3.07 Å"}, "shortest_distances_of_other_pairs_Å": {"Cu–Cu": 3.55}, "lowest_mixture_of_other_formulas": [{"formula": "AuGa", "space_group": "Pnma", "share_of_atoms": 0.8, "formation_energy_eV_per_atom": -0.219, "structure_is_from": "the Materials Project"}, {"formula": "CuAu", "space_group": "P4/mmm", "share_of_atoms": 0.2, "formation_energy_eV_per_atom": -0.055, "structure_is_from": "the Materials Project"}], "energy_above_that_mixture_meV_per_atom": 50}, "structure": {"cell": {"a": 18.417, "b": 3.548, "c": 5.508, "beta": 100.25}, "sites": [["Cu", "2a", 0, 0, 0], ["Au", "2c", 0, 0, 0.5], ["Au", "4i", 0.294, 0, 0.8822], ["Au", "4i", 0.3172, 0, 0.3977], ["Ga", "4i", 0.1197, 0, 0.2855], ["Ga", "4i", 0.4277, 0, 0.1707]], "relaxed_in": "r²SCAN", "before_relaxation": {"source": "a calculated one from the Alexandria database", "space_group": "C2/m", "cell": {"a": 17.526, "b": 3.821, "c": 5.651, "beta": 99.82}, "sites": [["Cu", "2a", 0, 0, 0], ["Au", "2c", 0, 0, 0.5], ["Au", "4i", 0.2961, 0, 0.8947], ["Au", "4i", 0.3124, 0, 0.4016], ["Ga", "4i", 0.1265, 0, 0.2935], ["Ga", "4i", 0.4343, 0, 0.187]]}}, "notes_on_the_results": {"notes": ["DFT reaches this structure both by itself and after a learned potential has taken the relaxation's first steps. No distortion of lower symmetry was looked for, except any that an order of spins or orbitals brings, so the crystal may be unstable against one.", "No lower state came from starting with parallel spins."]}, "run_times": {"relaxation_and_ground_state": ["The learned potential PET-MAD, first guess at the structure, which DFT may not use (10 atoms): 11 s on 4 vCPUs (Intel Xeon).", "r²SCAN single point, 3 runs (10 atoms): from 21 s (200 k-points, light settings) to 22 s (48 k-points, spin-polarised) on 4 vCPUs (Intel Xeon), summing to 65 s.", "r²SCAN single point, 3 runs (10 atoms): from 6 s (200 k-points, spin-polarised, light settings) to 14 s (560 k-points) on 16 vCPUs, summing to 30 s.", "r²SCAN relaxation, 3 runs (10 atoms, 5 steps): from 9 s (100 k-points) to 23 s (560 k-points) on 16 vCPUs, summing to 43 s.", "r²SCAN single point with band energies (10 atoms, 288 k-points, bands at 341 k-points): 21 s on 16 vCPUs (AMD EPYC).", "r²SCAN single point with density of states (10 atoms, 120 k-points, 960-point k-mesh for the density of states): 12 s on 16 vCPUs (AMD EPYC).", "r²SCAN+SOC single point with density of states (10 atoms, 120 k-points, 960-point k-mesh for the density of states): 41 s on 16 vCPUs (AMD EPYC).", "Together these used 44 vCPU-minutes."]}}